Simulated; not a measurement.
{"material": "amorphous SiO₂/largely crystalline HfO₂ with an oxide layer of 75% Tc and 25% Ge", "family": "dipole layers between amorphous silica and largely crystalline hafnia", "design": {"dopant": "Ge", "codopant": "Tc", "share": 75}, "added_cations_1e14_per_cm2": {"Ge": 1.81, "Tc": 5.44}, "method": "Learned potentials made this structure. NEP89 quenched the two films, and PET-MAD relaxed them, and then, with every mass set to 25 u, melted the middle of the stack at 5000 K, held it at 3200 K for 4.5 ps, cooled it to 1400 K in 9 ps and then to 100 K, and relaxed it. r²SCAN at 500 eV (PAW, Γ point, dipole correction) then relaxed it for up to 12 steps, towards 0.12 eV/Å. Atoms tagged 0 stayed where the potentials put them, and those tagged 2 moved as one body. The undoped stacks' and crystalline oxides' values were calculated beforehand in the DFT code, with the same PAW files. A threshold shift is the vacuum step of a blank, which is the same stack with a layer of HfO₂, less this stack's. In trials with Tc alone, no chain of bonds joined the silica to the hafnia in 8 of 11 cells. The shift of such a cell is that of two separate faces with the oxide between them, and not of a bonded gate stack.", "check_against_measurements": "This method missed its check: for six elements, differences between mean shifts were 0.32 V off, where 0.25 was allowed and predicting no change gives 0.44. That supports a large change's direction, and not its size. The other quantities are unchecked. No measured shift was compared for Ge. No measured shift was compared for Tc.", "limits": "There is no silicon channel, gate metal or fixed charge, and the layer was put at the interface by hand. The potentials have no explicit long-range electrostatics. PET-MAD's energies favour large dipoles more than r²SCAN's do, so it probably exaggerates differences between layers. The slab's free faces can set its gap. The melt's height is fixed by an assumed volume for each oxide, which the added thickness mostly repeats.", "note": "This is one small glass. Its step scatters from glass to glass by 0.6 to 1.2 V, depending on the layer, so only the mean of many is a prediction. A state's shares are as the DFT code divides it among the atoms, and another division would give other shares.", "zero_of_the_shifts": "The blank only adds HfO₂ to HfO₂, which should shift nothing, yet its vacuum step lies 0.26 ± 0.05 V from that of the stack with no layer, for an unknown cause. So the zero of these shifts is unsure by about that much, and those from the blank were mostly more negative than the measured ones.", "r2SCAN": {"vacuum_step_hafnia_less_silica_eV": -1.782, "slab_gap_eV": 1.301, "highest_filled_state_shares": {"Si": 0.0, "O": 0.95, "Hf": 0.04, "Tc": 0.0, "Ge": 0.0}, "lowest_empty_state_shares": {"Si": 0.0, "O": 0.5, "Hf": 0.02, "Tc": 0.48, "Ge": 0.0}, "threshold_shift_V": 0.088, "largest_force_left_eV_per_angstrom": 0.107, "dopants": {"Ge": {"effective_coordination_number": 3.96, "oxygen_bond_angstrom": 1.771, "share_of_its_oxygens_on_Si": 0.14, "share_of_its_oxygens_on_Hf": 0.57}, "Tc": {"effective_coordination_number": 4.02, "oxygen_bond_angstrom": 1.727, "share_of_its_oxygens_on_Si": 0.15, "share_of_its_oxygens_on_Hf": 0.38}}, "Si_O_Si_bridges": 45, "oxygens_on_one_Si": 6, "O_O_bonds": 0}, "structure_from_the_learned_potentials": {"cell_angstrom": [10.5, 10.5, 32.0], "elements": "Si O O O O O Si O O O O O Si Si O Si O O O Si O O O Si O Si Si Si O O Si Si O Si Si Si O O O Si Si O Si O O Si O O O O O Si O Si O O O O Si O Si O Si O O O O O O O O O O O O O O O Hf Hf O O O O O Hf Hf Hf Hf O O O O O O O Hf O Hf Hf O Hf O Hf Hf O O O O O Hf O O O O O O Hf O O O Hf O O Hf Hf O Hf O O Hf O Hf Hf O Hf O O O O O O Hf Hf O O O O Tc Tc O O O O Tc O O O O O O O O O O Tc Ge O O O O O Tc O Ge Tc O", "tags": "110111110011111110000100100001110110001000001000001010101010001011100111111222121221212111212211212222212221112112122112121111122212212211122211111111111111111111111111111111111", "positions_angstrom": [[0.948, 1.933, 11.68], [1.777, 3.31, 11.878], [5.498, 1.942, 8.011], [5.358, 7.246, 11.881], [7.487, 4.963, 18.123], [3.456, 7.552, 10.261], [2.33, 6.663, 9.599], [5.414, 3.264, 13.885], [8.62, 5.064, 6.912], [3.021, 6.167, 8.218], [4.823, 1.33, 12.463], [8.821, 3.762, 11.26], [4.793, 8.267, 10.769], [8.876, 2.912, 12.664], [4.03, 4.814, 11.664], [8.96, 5.657, 13.868], [6.473, 4.899, 11.42], [2.45, 4.68, 6.008], [6.457, 4.384, 8.24], [3.416, 8.642, 6.472], [3.221, 0.674, 7.651], [8.187, 5.768, 9.558], [1.993, 8.897, 7.268], [6.089, 3.212, 7.189], [10.365, 6.397, 14.058], [8.752, 9.887, 7.534], [2.376, 6.126, 6.703], [6.188, 8.374, 8.023], [5.011, 3.895, 6.186], [3.838, 1.526, 10.097], [2.43, 4.769, 11.796], [3.724, 0.688, 11.483], [9.232, 0.253, 6.234], [8.026, 5.186, 11.081], [1.424, 6.295, 14.361], [0.744, 7.982, 7.795], [3.233, 3.182, 8.004], [9.786, 8.64, 7.706], [1.018, 7.577, 9.325], [7.53, 5.58, 8.027], [8.826, 3.444, 6.813], [0.48, 1.343, 7.851], [0.002, 1.269, 6.292], [3.533, 9.895, 5.442], [1.799, 5.435, 10.474], [3.462, 3.5, 6.405], [7.404, 2.807, 6.341], [4.726, 8.61, 7.406], [8.807, 0.345, 8.853], [3.287, 2.171, 5.498], [5.362, 5.675, 13.861], [3.953, 1.818, 8.553], [2.131, 0.8, 11.894], [2.821, 0.724, 6.045], [2.143, 5.687, 13.074], [9.991, 2.781, 5.885], [8.215, 7.498, 17.788], [9.069, 2.975, 8.355], [5.299, 5.652, 12.234], [6.768, 6.92, 7.605], [9.789, 1.638, 8.912], [0.836, 6.633, 6.865], [6.009, 1.861, 13.408], [7.237, 9.408, 7.36], [4.241, 9.675, 11.324], [0.146, 1.781, 10.276], [10.199, 1.958, 12.735], [3.229, 7.18, 5.791], [1.272, 0.677, 5.531], [8.488, 6.123, 12.361], [8.988, 4.024, 13.848], [5.945, 8.498, 9.63], [3.501, 5.496, 22.944], [8.818, 5.383, 22.887], [7.537, 7.168, 21.319], [10.135, 5.407, 26.509], [2.078, 5.413, 26.548], [7.646, 3.664, 24.74], [9.256, 3.77, 19.058], [0.93, 0.157, 26.129], [4.29, 0.104, 21.021], [10.172, 3.656, 24.551], [2.079, 8.906, 26.548], [1.032, 1.284, 22.166], [4.88, 5.419, 26.49], [5.581, 0.501, 22.404], [3.51, 8.911, 25.014], [9.581, 7.185, 22.012], [6.919, 5.671, 20.086], [6.365, 9.211, 22.775], [4.881, 1.918, 26.492], [3.564, 8.921, 22.979], [10.172, 7.158, 24.552], [4.921, 7.163, 24.531], [8.699, 1.756, 22.943], [3.767, 1.709, 22.948], [8.763, 5.414, 25.036], [9.102, 5.776, 19.87], [8.762, 1.914, 25.036], [0.93, 7.159, 26.13], [7.648, 7.166, 24.74], [6.171, 0.167, 26.123], [4.88, 8.916, 26.488], [1.184, 5.155, 17.507], [0.932, 3.658, 26.13], [2.392, 0.159, 24.73], [4.92, 3.662, 24.535], [5.482, 7.027, 18.892], [0.482, 6.917, 17.85], [9.991, 4.248, 17.274], [6.172, 3.665, 26.123], [6.561, 10.35, 18.008], [7.473, 3.789, 20.324], [7.32, 5.416, 26.553], [4.792, 4.858, 20.167], [2.394, 3.662, 24.733], [10.135, 8.915, 26.508], [1.046, 4.101, 21.375], [9.07, 8.909, 22.912], [2.082, 1.908, 26.548], [0.89, 4.405, 19.448], [6.172, 7.166, 26.12], [10.459, 9.777, 17.852], [8.27, 1.986, 18.494], [9.899, 0.239, 22.447], [7.968, 3.592, 22.271], [3.273, 5.541, 18.073], [3.512, 1.911, 25.016], [7.323, 1.918, 26.558], [7.644, 0.168, 24.742], [4.516, 3.746, 22.337], [7.32, 8.918, 26.554], [3.51, 5.414, 25.016], [2.581, 0.032, 21.993], [2.392, 7.161, 24.729], [8.762, 8.917, 25.034], [2.862, 3.474, 21.272], [6.175, 2.491, 22.358], [1.213, 8.893, 22.168], [4.919, 0.164, 24.535], [10.14, 1.908, 26.504], [10.17, 0.155, 24.549], [2.571, 7.286, 22.198], [5.97, 7.351, 22.638], [9.734, 3.292, 21.106], [1.916, 7.85, 14.563], [2.582, 10.47, 15.561], [6.221, 0.788, 14.634], [6.785, 1.168, 19.021], [0.35, 0.239, 19.172], [5.787, 6.036, 16.358], [5.462, 2.186, 18.861], [8.918, 0.065, 15.365], [1.762, 5.431, 15.646], [4.02, 6.284, 19.454], [0.475, 1.856, 18.642], [3.994, 3.993, 16.043], [9.572, 0.245, 20.374], [2.517, 6.994, 20.082], [0.881, 6.032, 22.013], [3.506, 8.272, 16.938], [6.974, 8.676, 15.742], [6.933, 0.594, 20.665], [7.503, 2.038, 12.772], [9.974, 8.156, 20.233], [3.156, 8.899, 15.41], [7.506, 6.18, 16.825], [6.23, 5.11, 22.175], [8.141, 6.074, 15.202], [4.54, 8.918, 14.46], [7.79, 9.304, 13.213], [1.86, 10.266, 19.882], [7.492, 9.929, 14.743], [6.682, 3.581, 16.041], [9.604, 7.21, 18.853], [5.431, 4.477, 15.358], [4.556, 7.235, 21.284]]}, "structure_after_r2SCAN": {"cell_angstrom": [10.5, 10.5, 32.0], "elements": "Si O O O O O Si O O O O O Si Si O Si O O O Si O O O Si O Si Si Si O O Si Si O Si Si Si O O O Si Si O Si O O Si O O O O O Si O Si O O O O Si O Si O Si O O O O O O O O O O O O O O O Hf Hf O O O O O Hf Hf Hf Hf O O O O O O O Hf O Hf Hf O Hf O Hf Hf O O O O O Hf O O O O O O Hf O O O Hf O O Hf Hf O Hf O O Hf O Hf Hf O Hf O O O O O O Hf Hf O O O O Tc Tc O O O O Tc O O O O O O O O O O Tc Ge O O O O O Tc O Ge Tc O", "tags": "110111110011111110000100100001110110001000001000001010101010001011100111111222121221212111212211212222212221112112122112121111122212212211122211111111111111111111111111111111111", "positions_angstrom": [[0.949, 1.934, 11.68], [1.786, 3.306, 11.835], [5.498, 1.942, 8.011], [5.335, 7.295, 11.897], [7.497, 5.361, 18.039], [3.444, 7.58, 10.269], [2.333, 6.681, 9.588], [5.468, 3.351, 13.938], [8.62, 5.064, 6.912], [3.021, 6.167, 8.218], [4.828, 1.396, 12.487], [8.786, 3.768, 11.267], [4.786, 8.3, 10.763], [8.875, 2.946, 12.682], [3.991, 4.872, 11.702], [8.937, 5.718, 13.849], [6.479, 4.963, 11.514], [2.45, 4.68, 6.008], [6.457, 4.384, 8.24], [3.416, 8.642, 6.472], [3.221, 0.674, 7.651], [8.167, 5.77, 9.562], [1.993, 8.897, 7.268], [6.089, 3.212, 7.189], [10.292, 6.477, 14.243], [8.752, 9.887, 7.534], [2.376, 6.126, 6.703], [6.188, 8.374, 8.023], [5.011, 3.895, 6.186], [3.843, 1.569, 10.107], [2.388, 4.782, 11.76], [3.743, 0.734, 11.492], [9.232, 0.253, 6.234], [8.022, 5.209, 11.086], [1.391, 6.46, 14.27], [0.744, 7.982, 7.795], [3.233, 3.182, 8.004], [9.786, 8.64, 7.706], [1.021, 7.592, 9.326], [7.53, 5.58, 8.027], [8.826, 3.444, 6.813], [0.48, 1.343, 7.851], [0.002, 1.269, 6.292], [3.533, 9.895, 5.442], [1.8, 5.424, 10.416], [3.462, 3.5, 6.405], [7.404, 2.807, 6.341], [4.726, 8.61, 7.406], [8.807, 0.345, 8.853], [3.287, 2.171, 5.498], [5.217, 5.752, 13.896], [3.953, 1.818, 8.553], [2.144, 0.811, 11.908], [2.821, 0.724, 6.045], [1.931, 5.689, 12.992], [9.991, 2.781, 5.885], [8.259, 7.852, 17.559], [9.069, 2.975, 8.355], [5.26, 5.709, 12.269], [6.768, 6.92, 7.605], [9.789, 1.638, 8.912], [0.836, 6.633, 6.865], [6.007, 1.937, 13.442], [7.237, 9.408, 7.36], [4.272, 9.731, 11.29], [0.134, 1.765, 10.286], [10.205, 1.999, 12.746], [3.229, 7.18, 5.791], [1.272, 0.677, 5.531], [8.585, 6.163, 12.31], [8.993, 4.084, 13.847], [5.947, 8.495, 9.63], [3.57, 6.014, 22.82], [8.861, 5.845, 22.756], [7.535, 7.629, 21.186], [10.206, 5.884, 26.388], [2.149, 5.889, 26.428], [7.717, 4.141, 24.62], [9.287, 4.203, 18.921], [1.001, 0.634, 26.008], [4.403, 0.573, 20.918], [10.244, 4.133, 24.431], [2.15, 9.383, 26.428], [1.111, 1.802, 22.094], [4.951, 5.895, 26.369], [5.687, 0.974, 22.298], [3.582, 9.388, 24.893], [9.553, 7.645, 21.849], [6.964, 6.101, 19.967], [6.427, 9.663, 22.665], [4.952, 2.395, 26.371], [3.621, 9.389, 22.852], [10.243, 7.635, 24.432], [4.992, 7.64, 24.411], [8.779, 2.196, 22.816], [3.853, 2.183, 22.827], [8.834, 5.891, 24.916], [9.127, 6.223, 19.74], [8.834, 2.391, 24.915], [1.002, 7.636, 26.01], [7.72, 7.643, 24.62], [6.242, 0.643, 26.003], [4.951, 9.392, 26.367], [1.215, 5.655, 17.43], [1.003, 4.135, 26.01], [2.463, 0.635, 24.61], [4.991, 4.138, 24.415], [5.56, 7.468, 18.8], [0.54, 7.436, 17.742], [9.99, 4.832, 17.169], [6.244, 4.142, 26.003], [6.499, 10.826, 17.88], [7.522, 4.225, 20.226], [7.391, 5.893, 26.432], [4.795, 5.298, 20.068], [2.466, 4.138, 24.613], [10.207, 9.391, 26.387], [1.074, 4.613, 21.268], [9.144, 9.37, 22.782], [2.153, 2.384, 26.427], [0.961, 4.907, 19.344], [6.244, 7.643, 26.0], [10.647, 10.36, 17.716], [8.249, 2.433, 18.359], [10.022, 0.682, 22.329], [8.044, 4.031, 22.161], [3.344, 6.048, 17.966], [3.583, 2.388, 24.896], [7.394, 2.394, 26.438], [7.716, 0.644, 24.621], [4.566, 4.221, 22.233], [7.391, 9.394, 26.433], [3.582, 5.89, 24.895], [2.67, 0.574, 21.858], [2.463, 7.638, 24.608], [8.834, 9.394, 24.914], [2.882, 3.969, 21.209], [6.241, 2.972, 22.245], [1.289, 9.484, 21.971], [4.99, 0.641, 24.414], [10.211, 2.385, 26.384], [10.242, 0.631, 24.428], [2.592, 7.788, 22.068], [5.975, 7.822, 22.511], [9.791, 3.754, 20.974], [1.86, 8.043, 14.214], [2.209, 10.714, 15.252], [6.183, 0.873, 14.702], [6.768, 1.628, 18.903], [0.442, 0.871, 19.013], [5.698, 6.151, 16.378], [5.444, 2.652, 18.833], [8.714, -0.225, 15.432], [1.939, 5.803, 15.605], [4.083, 6.736, 19.363], [0.41, 2.502, 18.482], [3.95, 4.072, 16.062], [9.703, 0.726, 20.23], [2.536, 7.386, 19.975], [0.899, 6.566, 21.893], [3.342, 8.64, 16.642], [6.579, 8.603, 15.746], [7.019, 1.055, 20.536], [7.515, 2.056, 12.829], [9.91, 8.615, 20.081], [2.949, 9.216, 15.11], [7.443, 6.524, 16.684], [6.261, 5.59, 22.052], [7.914, 6.157, 15.034], [4.351, 9.385, 14.194], [7.495, 9.271, 13.241], [1.984, 11.015, 19.715], [7.229, 9.849, 14.79], [6.614, 3.696, 16.148], [9.61, 7.648, 18.691], [5.393, 4.592, 15.412], [4.567, 7.73, 21.124]]}, "run_times": ["melt and quench of 2 cells with the learned potential PET-MAD, 64 runs (177 atoms): 2,318 to 9,558 s each on 4 vCPUs (AMD EPYC, Intel Xeon).", "r²SCAN relaxation, 124 runs (177 atoms): 171 to 2,116 s each on 16 vCPUs (AMD EPYC, Intel Xeon).", "HSE06 single point, 3 runs (177 atoms): 938 to 993 s each on 16 vCPUs (AMD EPYC)."]}